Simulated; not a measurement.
{"formula": "K3CuO2", "space_group": "P4_12_12", "property": "elastic stiffness", "method": {"name": "r²SCAN, from the stresses under strains of about 1% with the atoms relaxed, at 0 K", "program": "dft", "known_error": "In our tests of r²SCAN on semiconductors and insulators without moments, the bulk modulus was typically 6% from the measured one (167 crystals), and the shear modulus 4%, mostly too high (57)."}, "notes": ["The constants are the independent ones, in Voigt's notation, with x along a and y in the plane of a and b.", "The first three moduli are a polycrystal's, as Hill's means of Reuss's and Voigt's bounds, and they give the sound speeds and the Debye temperature. The hydrostatic bulk modulus is a single crystal's, in the limit of zero pressure. The minimum conductivity is Cahill's estimate of what vibrations alone would carry in the same solid fully disordered, at high temperature, and isn't the crystal's.", "An elastically stable crystal can still have unstable vibrations.", "The remaining notes are on the crystal's structure and ground state.", "r²SCAN puts Cu's and Ag's filled d levels too high, so such a compound's gap is typically 0.8 to 1.5 eV too narrow, and can close."], "structure": {"cell": {"a": 8.563, "c": 13.178}, "sites": [["K", "4a", 0.0251, 0.0251, 0], ["K", "4a", 0.4419, 0.4419, 0], ["K", "8b", 0.0351, 0.4355, 0.0007], ["K", "8b", 0.1464, 0.7342, 0.8562], ["Cu", "8b", 0.2346, 0.236, 0.1668], ["O", "8b", 0.0251, 0.2365, 0.1674], ["O", "8b", 0.0564, 0.7323, 0.0787]], "relaxed_in": "r²SCAN", "starting_structure": "a calculated one from the Materials Project"}, "values": {"bulk_modulus_GPa": 33.3, "shear_modulus_GPa": 15.4, "young_modulus_GPa": 40.0, "poisson_ratio": 0.3, "elastically_stable": true, "elastic_constants_GPa": {"C11": 63.4, "C12": 23.8, "C13": 21.1, "C33": 45.3, "C44": 14.1, "C66": 14.3}, "density_g_per_cm3": 2.93, "hydrostatic_bulk_modulus_GPa": 32.7, "bulk_modulus_bounds_GPa": [32.7, 33.8], "shear_modulus_bounds_GPa": [15.2, 15.6], "universal_anisotropy_index": 0.15, "bulk_over_shear_modulus": 2.16, "young_moduli_along_x_y_z_GPa": [49.9, 49.9, 35.1], "linear_compressibilities_along_x_y_z_per_TPa": [7.91, 7.91, 14.7], "longitudinal_sound_speed_km_per_s": 4.29, "transverse_sound_speed_km_per_s": 2.29, "mean_sound_speed_km_per_s": 2.56, "debye_temperature_K": 280, "minimum_lattice_thermal_conductivity_W_per_m_K": 0.67}, "ground_state": {"method": "r²SCAN", "program": "dft", "energy_above_hull_meV_per_atom": 0, "magnetic_order": "none"}, "run_times": {"this_property": ["r²SCAN relaxation in a fixed cell for the elastic constants, 5 runs (48 atoms, 36 k-points): from 35 s (2 steps) to 2.5 min (4 steps) on 16 vCPUs (Intel Xeon), summing to 7.9 min."]}}